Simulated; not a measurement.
{"formula": "Cs3Mn2InCl9", "space_group": "P-3m1", "property": "band gap", "method": {"name": "HSE06, without phonons or spin–orbit coupling", "program": "dft", "known_error": "We have no test on such magnets, and in our tests on 44 magnetic insulators of 3d metals HSE06 missed the measured gap by 0.7 eV on average."}, "notes": ["Whether the gap is direct is judged in the zone of the magnetic cell, which is twice as large as the crystal's primitive cell and folds its bands.", "HSE06 can hold up moments and open a false gap in a compound that is really a metal, as many with one d electron or a mixed valence are.", "HSE06 with spin–orbit coupling isn't set up here for magnets.", "Spin–orbit coupling, which is left out, may change this gap.", "The remaining notes are on the crystal's structure and ground state.", "r²SCAN+U+rVV10 can choose the wrong magnetic order, or give one to a crystal that really has none."], "caution": "The crystal's structure or ground state is in some doubt; see the notes after the results.", "values": {"band_gap_eV": 0.29, "gap_type": "indirect", "least_direct_gap_eV": 0.81, "band_gap_with_spin_orbit_eV": null, "sizes_of_the_largest_moments_within_atomic_spheres_μB": {"Mn": 4.43, "In": 0.29}}, "structure": {"cell": {"a": 7.321, "c": 8.981}, "sites": [["Cs", "1a", 0, 0, 0], ["Cs", "2d", "1/3", "2/3", 0.3332], ["Mn", "2d", "1/3", "2/3", 0.8419], ["In", "1b", 0, 0, 0.5], ["Cl", "3e", 0.5, 0, 0], ["Cl", "6i", 0.1733, 0.8267, 0.6759]], "relaxed_in": "r²SCAN+U+rVV10 (U = 1.7 eV on Mn)", "starting_structure": "a calculated one from the Alexandria database"}, "ground_state": {"method": "r²SCAN+U+rVV10", "program": "dft", "energy_above_hull_meV_per_atom": 46, "band_gap_eV": 0.0, "magnetic_order": "antiferromagnetic"}, "notes_on_the_results": {"notes": ["The remaining notes are on the crystal's structure and ground state.", "The ground state's Fermi level lies about 0.6 eV above a gap of about 1.5 eV, with 2 electrons between them for every 30 atoms, and about 1.1 eV below a gap of about 1.5 eV, with 2 holes between them for every 30 atoms.", "The crystal comes out as a metal with its U, which suits insulators: a U favours moments, and an order of charges or orbitals that would open a gap can be missed."]}, "run_times": {"this_property": ["HSE06 single point with band energies, 3 runs (30 atoms, 9 k-points, spin-polarised): from 1.9 min to 2.9 min (both of those: bands at 4 k-points) on 32 vCPUs, summing to 7.0 min.", "PBEsol+U single point, 2 runs (30 atoms, 4 k-points, spin-polarised): 14 to 15 s each on 4 vCPUs (Intel Xeon).", "PBEsol+U search for the lowest filling of the orbitals (30 atoms, 4 k-points, spin-polarised, light settings): 30 s on 4 vCPUs (Intel Xeon).", "Together these used 3.8 vCPU-hours."]}}